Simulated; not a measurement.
{"formula": "Sr2HfO4", "space_group": "I4/mmm", "property": "band gap under pressure", "method": {"name": "r²SCAN, from cells of slightly less and more volume with the shape and atoms relaxed, at 0 K", "program": "dft", "known_error": "In our tests of r²SCAN on nine mostly stiff crystals without moments, the gap's dE/d ln V was on average 1.0 eV from the measured one and its dE/dP 7 meV per GPa, though a soft crystal's error per GPa can be many times that."}, "notes": ["The slopes leave out spin–orbit coupling, which can change them.", "The remaining notes are on the crystal's structure and ground state.", "The gap in r²SCAN is typically 20 to 30% too narrow, by our tests."], "caution": "Some of these results are doubtful; see the notes after them.", "values": {"gap_slope_with_pressure_meV_per_GPa": 10.6, "gap_slope_with_log_volume_eV": -1.41, "least_direct_gap_slope_with_log_volume_eV": -0.09, "hydrostatic_bulk_modulus_GPa": 133}, "structure": {"cell": {"a": 4.09, "c": 12.745}, "sites": [["Sr", "4e", 0, 0, 0.3526], ["Hf", "2a", 0, 0, 0], ["O", "4c", 0, 0.5, 0], ["O", "4e", 0, 0, 0.1643]], "relaxed_in": "r²SCAN", "starting_structure": "a calculated one from the Materials Project"}, "ground_state": {"method": "r²SCAN", "program": "dft", "energy_above_hull_meV_per_atom": 25, "band_gap_eV": 4.28, "band_gap_with_spin_orbit_eV": 4.27, "magnetic_order": "none"}, "notes_on_the_results": {"notes": ["With 2% less and more volume (steps of 0.02 in ln V), and the shape and atoms relaxed, the pressure changes by +2.78 and −2.55 GPa, which is a bulk modulus of 133 GPa. Each 1% of volume changes a by 0.33% and c by 0.34%.", "The r²SCAN gap changes by +27 meV when squeezed and by −29 meV when stretched, so dE/d ln V is −1.41 eV and dE/dP is 10.6 meV per GPa.", "The least direct gap changes by 0 meV when squeezed and by −4 meV when stretched, so its dE/d ln V is −0.09 eV and its dE/dP is 0.7 meV per GPa. The two sides differ, so that slope is rough.", "A slope of under 1 eV in the volume is within the method's error, so even its sign is unsure.", "The remaining notes are on the crystal's structure and ground state.", "Another structure of this formula, one from the Materials Project in space group P4_2/ncm, lies 13 meV per atom below the crystal."]}, "run_times": {"this_property": ["r²SCAN relaxation in a fixed cell, 5 runs (7 atoms, 400 k-points): from 11 s (1 step) to 21 s (4 steps) on 4 vCPUs (AMD EPYC), summing to 77 s.", "r²SCAN single point with band energies, 3 runs (7 atoms, 100 k-points, bands at 39 k-points): 7 to 8 s each on 4 vCPUs (AMD EPYC), summing to 23 s.", "Together these used 6.7 vCPU-minutes."]}}